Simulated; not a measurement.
{"material": "amorphous SiO₂/largely crystalline HfO₂ with an oxide layer of 75% Lu and 25% Nb", "family": "dipole layers between amorphous silica and largely crystalline hafnia", "design": {"dopant": "Lu", "codopant": "Nb", "share": 25}, "added_cations_1e14_per_cm2": {"Lu": 5.44, "Nb": 1.81}, "method": "Learned potentials made this structure. NEP89 quenched the two films, and PET-MAD relaxed them, and then, with every mass set to 25 u, melted the middle of the stack at 5000 K, held it at 3200 K for 4.5 ps, cooled it to 1400 K in 9 ps and then to 100 K, and relaxed it. r²SCAN at 500 eV (PAW, Γ point, dipole correction) then relaxed it for up to 12 steps, towards 0.12 eV/Å. Atoms tagged 0 stayed where the potentials put them, and those tagged 2 moved as one body. The undoped stacks' and crystalline oxides' values were calculated beforehand in the DFT code, with the same PAW files. A threshold shift is the vacuum step of a blank, which is the same stack with a layer of HfO₂, less this stack's.", "check_against_measurements": "This method missed its check: for six elements, differences between mean shifts were 0.32 V off, where 0.25 was allowed and predicting no change gives 0.44. That supports a large change's direction, and not its size. The other quantities are unchecked. No measured shift was compared for Lu. No measured shift was compared for Nb.", "limits": "There is no silicon channel, gate metal or fixed charge, and the layer was put at the interface by hand. The potentials have no explicit long-range electrostatics. PET-MAD's energies favour large dipoles more than r²SCAN's do, so it probably exaggerates differences between layers. The slab's free faces can set its gap. The melt's height is fixed by an assumed volume for each oxide, which the added thickness mostly repeats.", "note": "This is one small glass. Its step scatters from glass to glass by 0.6 to 1.2 V, depending on the layer, so only the mean of many is a prediction. A state's shares are as the DFT code divides it among the atoms, and another division would give other shares.", "zero_of_the_shifts": "The blank only adds HfO₂ to HfO₂, which should shift nothing, yet its vacuum step lies 0.26 ± 0.05 V from that of the stack with no layer, for an unknown cause. So the zero of these shifts is unsure by about that much, and those from the blank were mostly more negative than the measured ones. This layer's mean shift is negative from the blank and positive from the stack with no layer, so the calculation doesn't show which way it moves a threshold.", "threshold_shift_of_all_cells_V": {"mean": -0.088, "standard_error": 0.078, "cells": 126, "mean_from_the_stack_with_no_layer": 0.186}, "r2SCAN": {"vacuum_step_hafnia_less_silica_eV": -1.314, "slab_gap_eV": 3.39, "highest_filled_state_shares": {"O": 0.94, "Si": 0.0, "Hf": 0.06, "Nb": 0.0, "Lu": 0.0}, "lowest_empty_state_shares": {"O": 0.35, "Si": 0.0, "Hf": 0.03, "Nb": 0.6, "Lu": 0.02}, "threshold_shift_V": -0.056, "largest_force_left_eV_per_angstrom": 0.109, "dopants": {"Lu": {"effective_coordination_number": 5.1, "oxygen_bond_angstrom": 2.201, "share_of_its_oxygens_on_Si": 0.44, "share_of_its_oxygens_on_Hf": 0.59}, "Nb": {"effective_coordination_number": 4.64, "oxygen_bond_angstrom": 1.921, "share_of_its_oxygens_on_Si": 0.0, "share_of_its_oxygens_on_Hf": 0.67}}, "Si_O_Si_bridges": 41, "oxygens_on_one_Si": 14, "O_O_bonds": 0}, "structure_from_the_learned_potentials": {"cell_angstrom": [10.5, 10.5, 29.0], "elements": "O O Si O O O O Si Si O O Si O O O Si O O Si Si Si O O Si O O O Si O O Si Si O O O O O Si Si O O O Si Si O O Si O O Si O O O O O O O O O Si O Si Si O O O O Si Si O O Si Hf O O O Hf Hf O O O Hf O Hf O Hf Hf O O Hf Hf O O O O Hf O O O O Hf Hf O Hf Hf O O O O O O O O O Hf Hf Hf Hf O O O O O Hf O O Hf O O O O Hf O O O Hf Hf O O O Hf O O O O O O O O Nb Lu Nb O Lu O O Lu O Lu O O O O Lu O Lu", "tags": "1000101110101100011011011111001100111011010100010001010111100101000010001122121211112122222221222112121221121122111212221221111111121222112212211111111111111111111111", "positions_angstrom": [[10.189, 2.234, 11.178], [0.514, 7.755, 7.903], [7.578, 5.099, 5.941], [5.448, 2.96, 7.296], [10.217, 10.211, 10.877], [6.96, 9.418, 5.724], [1.121, 4.088, 12.367], [0.332, 2.638, 12.65], [2.712, 0.494, 9.365], [1.35, 4.02, 5.357], [8.079, 5.72, 11.561], [0.034, 3.964, 6.341], [1.36, 1.393, 9.523], [3.45, 3.736, 15.043], [3.249, 5.728, 5.587], [6.077, 6.374, 8.195], [7.47, 6.648, 5.368], [2.769, 5.831, 12.219], [10.336, 1.047, 9.984], [3.808, 7.034, 6.351], [5.386, 2.665, 11.481], [9.762, 2.919, 13.804], [5.039, 7.69, 5.523], [8.756, 9.738, 11.478], [0.08, 6.434, 12.037], [7.724, 10.333, 10.386], [5.791, 1.529, 10.406], [6.528, 5.486, 11.183], [6.71, 7.757, 7.628], [0.316, 5.029, 7.533], [6.362, 0.201, 9.64], [2.471, 3.267, 16.307], [4.504, 6.445, 7.725], [2.979, 3.756, 7.428], [1.533, 1.656, 13.316], [3.181, 0.002, 10.841], [9.735, 6.31, 9.552], [4.164, 3.02, 8.252], [1.234, 5.696, 12.866], [8.767, 8.14, 11.345], [4.05, 3.232, 5.104], [1.84, 5.898, 9.412], [5.555, 2.891, 5.689], [9.298, 6.658, 11.061], [9.461, 0.794, 8.535], [3.743, 1.508, 8.661], [9.966, 0.881, 7.006], [5.284, 9.501, 9.79], [0.534, 10.145, 6.693], [2.902, 4.169, 5.837], [2.411, 9.718, 8.433], [6.212, 6.205, 9.774], [6.595, 4.036, 5.177], [6.38, 3.895, 11.225], [0.008, 2.388, 6.729], [5.66, 2.17, 13.039], [3.963, 7.351, 13.996], [5.427, 6.064, 12.22], [3.787, 7.97, 11.347], [0.559, 6.25, 8.544], [9.084, 4.483, 5.776], [4.412, 9.449, 11.167], [1.488, 8.949, 7.347], [4.352, 3.892, 9.567], [8.576, 0.774, 6.196], [6.12, 1.372, 5.514], [6.996, 5.216, 7.477], [7.029, 0.372, 6.45], [4.066, 6.885, 12.507], [2.605, 8.134, 6.461], [6.599, 0.377, 8.075], [6.583, 7.89, 6.004], [9.535, 3.288, 15.756], [2.793, 8.996, 20.275], [6.417, 5.52, 23.887], [1.498, 0.272, 22.081], [4.0, 3.58, 19.724], [2.609, 9.019, 22.363], [2.908, 3.919, 17.771], [9.275, 3.77, 21.883], [4.883, 8.576, 16.357], [3.632, 2.213, 13.788], [8.144, 3.488, 18.124], [9.461, 3.505, 19.751], [3.974, 2.022, 23.852], [1.666, 5.653, 18.476], [0.022, 0.268, 23.469], [4.028, 0.273, 21.887], [9.223, 2.022, 23.843], [2.612, 2.022, 22.372], [7.859, 5.519, 22.36], [9.222, 5.524, 23.839], [6.418, 9.015, 23.888], [2.858, 2.056, 20.212], [1.166, 2.02, 23.896], [5.273, 0.266, 23.472], [4.025, 3.769, 21.888], [0.202, 4.434, 18.638], [8.155, 9.043, 20.329], [6.744, 3.767, 22.081], [4.378, 7.464, 19.817], [5.272, 7.267, 23.466], [2.921, 5.359, 20.15], [5.273, 3.768, 23.473], [7.86, 2.019, 22.365], [8.354, 5.541, 19.98], [8.989, 5.126, 15.996], [1.495, 3.77, 22.082], [10.496, 1.826, 19.695], [5.318, 9.139, 19.577], [9.272, 7.268, 21.876], [6.745, 0.268, 22.078], [7.911, 1.77, 15.512], [2.885, 10.49, 18.195], [6.648, 2.038, 18.636], [0.02, 3.77, 23.471], [4.04, 10.426, 16.508], [2.609, 5.521, 22.366], [1.164, 5.522, 23.89], [9.276, 0.273, 21.881], [10.25, 1.37, 16.406], [4.023, 7.267, 21.882], [6.417, 2.016, 23.892], [4.12, 0.257, 19.752], [5.601, 3.751, 18.353], [0.974, 3.767, 16.006], [9.305, 0.28, 19.794], [5.346, 1.957, 20.129], [2.572, 1.632, 16.033], [1.165, 6.256, 14.349], [8.075, 0.5, 18.129], [0.02, 7.269, 23.463], [5.956, 6.115, 16.698], [1.492, 7.27, 22.071], [3.975, 9.018, 23.838], [7.859, 9.018, 22.358], [6.964, 5.306, 18.274], [9.859, 9.416, 15.61], [6.743, 7.269, 22.07], [1.166, 9.016, 23.888], [9.189, 7.473, 19.661], [9.224, 9.02, 23.833], [3.973, 5.522, 23.843], [1.089, 6.914, 16.92], [7.051, 9.794, 15.729], [10.149, 9.292, 18.777], [3.248, 7.186, 18.152], [4.46, 0.636, 14.675], [0.617, 7.02, 19.531], [8.62, 0.228, 16.325], [1.019, 0.306, 15.134], [6.744, 7.78, 16.354], [5.266, 0.842, 17.801], [1.636, 8.78, 18.382], [8.428, 10.315, 12.926], [5.32, 9.821, 12.411], [6.528, 0.311, 13.755], [7.999, 7.33, 17.85], [9.936, 6.912, 15.534], [5.711, 6.025, 19.597], [2.287, 9.298, 15.957], [3.764, 2.914, 11.821], [7.798, 7.4, 14.976], [2.621, 4.403, 10.536], [7.973, 1.962, 20.257], [3.074, 7.303, 15.837]]}, "structure_after_r2SCAN": {"cell_angstrom": [10.5, 10.5, 29.0], "elements": "O O Si O O O O Si Si O O Si O O O Si O O Si Si Si O O Si O O O Si O O Si Si O O O O O Si Si O O O Si Si O O Si O O Si O O O O O O O O O Si O Si Si O O O O Si Si O O Si Hf O O O Hf Hf O O O Hf O Hf O Hf Hf O O Hf Hf O O O O Hf O O O O Hf Hf O Hf Hf O O O O O O O O O Hf Hf Hf Hf O O O O O Hf O O Hf O O O O Hf O O O Hf Hf O O O Hf O O O O O O O O Nb Lu Nb O Lu O O Lu O Lu O O O O Lu O Lu", "tags": "1000101110101100011011011111001100111011010100010001010111100101000010001122121211112122222221222112121221121122111212221221111111121222112212211111111111111111111111", "positions_angstrom": [[9.971, 2.157, 11.053], [0.514, 7.755, 7.903], [7.578, 5.099, 5.941], [5.448, 2.96, 7.296], [10.198, 10.108, 10.818], [6.96, 9.418, 5.724], [0.913, 3.92, 12.251], [0.1, 2.485, 12.543], [2.723, 0.478, 9.38], [1.35, 4.02, 5.357], [8.022, 5.615, 11.524], [0.034, 3.964, 6.341], [1.362, 1.376, 9.595], [3.099, 3.41, 14.91], [3.249, 5.728, 5.587], [6.077, 6.374, 8.195], [7.47, 6.648, 5.368], [2.648, 5.625, 12.056], [10.302, 0.974, 9.959], [3.808, 7.034, 6.351], [5.276, 2.571, 11.468], [9.465, 2.663, 13.644], [5.039, 7.69, 5.523], [8.729, 9.654, 11.438], [-0.016, 6.364, 12.011], [7.682, 10.291, 10.39], [5.725, 1.446, 10.395], [6.46, 5.38, 11.159], [6.71, 7.757, 7.628], [0.316, 5.029, 7.533], [6.324, 0.139, 9.626], [2.055, 2.865, 16.083], [4.504, 6.445, 7.725], [2.979, 3.756, 7.428], [1.285, 1.455, 13.099], [3.195, -0.082, 10.833], [9.702, 6.262, 9.509], [4.164, 3.02, 8.252], [1.134, 5.499, 12.724], [8.692, 8.059, 11.277], [4.05, 3.232, 5.104], [1.82, 5.868, 9.419], [5.555, 2.891, 5.689], [9.217, 6.575, 11.006], [9.461, 0.794, 8.535], [3.743, 1.508, 8.661], [9.966, 0.881, 7.006], [5.252, 9.419, 9.693], [0.534, 10.145, 6.693], [2.902, 4.169, 5.837], [2.411, 9.718, 8.433], [6.205, 6.153, 9.764], [6.595, 4.036, 5.177], [6.299, 3.789, 11.244], [0.008, 2.388, 6.729], [5.474, 2.025, 13.01], [3.742, 7.138, 13.853], [5.335, 5.961, 12.163], [3.688, 7.834, 11.218], [0.559, 6.25, 8.544], [9.084, 4.483, 5.776], [4.388, 9.285, 11.071], [1.488, 8.949, 7.347], [4.312, 3.894, 9.566], [8.576, 0.774, 6.196], [6.12, 1.372, 5.514], [6.996, 5.216, 7.477], [7.029, 0.372, 6.45], [3.924, 6.711, 12.36], [2.605, 8.134, 6.461], [6.599, 0.377, 8.075], [6.583, 7.89, 6.004], [9.121, 2.914, 15.608], [2.176, 8.575, 19.995], [5.807, 5.081, 23.628], [0.888, -0.167, 21.822], [3.424, 3.142, 19.48], [1.999, 8.58, 22.103], [2.405, 3.473, 17.577], [8.665, 3.331, 21.623], [4.49, 8.196, 16.194], [3.392, 1.933, 13.636], [7.61, 3.072, 17.824], [8.884, 3.088, 19.486], [3.364, 1.583, 23.592], [1.092, 5.239, 18.211], [-0.588, -0.171, 23.209], [3.418, -0.167, 21.628], [8.613, 1.582, 23.583], [2.002, 1.582, 22.112], [7.249, 5.08, 22.1], [8.612, 5.085, 23.579], [5.808, 8.576, 23.628], [2.275, 1.621, 19.952], [0.556, 1.581, 23.636], [4.663, -0.173, 23.212], [3.415, 3.33, 21.628], [-0.362, 3.996, 18.356], [7.6, 8.608, 20.068], [6.134, 3.328, 21.821], [3.783, 7.038, 19.576], [4.662, 6.827, 23.206], [2.316, 4.94, 19.898], [4.663, 3.328, 23.213], [7.25, 1.579, 22.105], [7.762, 5.109, 19.713], [8.643, 4.771, 15.727], [0.885, 3.33, 21.822], [9.908, 1.413, 19.444], [4.739, 8.707, 19.433], [8.662, 6.829, 21.616], [6.135, -0.171, 21.818], [7.587, 1.336, 15.332], [2.377, 10.03, 17.868], [6.092, 1.616, 18.383], [-0.59, 3.33, 23.211], [3.607, 10.016, 16.212], [1.999, 5.082, 22.106], [0.554, 5.083, 23.63], [8.666, -0.166, 21.621], [9.891, 0.933, 16.175], [3.413, 6.828, 21.622], [5.807, 1.577, 23.632], [3.544, -0.181, 19.481], [5.052, 3.326, 18.11], [0.571, 3.38, 15.789], [8.735, -0.143, 19.555], [4.763, 1.523, 19.866], [2.18, 1.245, 15.731], [1.048, 5.93, 14.246], [7.552, 0.114, 17.903], [-0.59, 6.83, 23.203], [5.488, 5.659, 16.35], [0.882, 6.831, 21.811], [3.365, 8.578, 23.578], [7.249, 8.579, 22.098], [6.376, 4.884, 17.999], [9.53, 8.936, 15.458], [6.133, 6.83, 21.81], [0.556, 8.577, 23.628], [8.599, 7.032, 19.389], [8.614, 8.581, 23.573], [3.363, 5.083, 23.583], [0.574, 6.553, 16.684], [6.752, 9.378, 15.501], [9.556, 8.908, 18.452], [2.709, 6.763, 17.887], [4.25, 0.363, 14.493], [0.026, 6.606, 19.243], [8.301, -0.243, 16.188], [0.598, -0.077, 14.793], [6.29, 7.334, 16.034], [4.77, 0.368, 17.58], [1.055, 8.367, 18.075], [8.462, 10.192, 12.92], [5.343, 9.573, 12.292], [6.412, 0.169, 13.684], [7.442, 6.915, 17.592], [9.558, 6.566, 15.192], [5.12, 5.617, 19.305], [1.901, 8.916, 15.543], [3.626, 2.767, 11.719], [7.396, 6.991, 14.682], [2.431, 4.156, 10.37], [7.393, 1.552, 20.002], [2.668, 6.902, 15.608]]}, "run_times": ["melt and quench of 2 cells with the learned potential PET-MAD, 64 runs (166 atoms): 3,004 to 6,030 s each on 4 vCPUs (AMD EPYC).", "r²SCAN relaxation, 127 runs (166 atoms): 113 to 1,209 s each on 16 vCPUs (AMD EPYC, Intel Xeon).", "HSE06 single point, 4 runs (166 atoms): 428 to 587 s each on 16 vCPUs (AMD EPYC)."]}